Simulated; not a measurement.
{"formula": "Ca2LaSbN", "space_group": "P4/mmm", "property": "relaxed structure and formation energy", "method": {"name": "r²SCAN", "program": "dft", "known_error": "On compounds other than oxides and halides in our tests, it missed measured formation enthalpies by 0.06 eV per atom and volumes by 1.6% on average. Its competing phases and elements may have used any of our builds. Put on one zero, their energies agreed within 0.13 meV per atom in nine of ten, but about one magnetic run in fifty ended in another state."}, "notes": ["A learned potential took the relaxation's first steps, and DFT finished it. No distortion of lower symmetry was looked for, except any that an order of spins or orbitals brings, so the crystal may be unstable against one.", "The values with spin–orbit coupling rest on a further run, with no atom moved. All the others leave it out.", "The hull is built from a list of measured and predicted phases of these elements, in the same method. Most of those were relaxed by a learned potential and then loosely by DFT, which in a few left the potential's cell as it was.", "The states at the Fermi level are averaged over about 0.1 eV.", "The formation energy is relative to fcc Ca, double hcp La, rhombohedral Sb and N₂ molecules.", "Our list of phases has no other structure of this formula, so none was compared."], "values": {"formation_energy_eV_per_atom": -1.235, "energy_above_hull_meV_per_atom": 58, "cohesive_energy_eV_per_atom": 4.32, "band_gap_eV": 0.0, "states_at_fermi_level_per_eV_per_atom": 0.43, "unenhanced_sommerfeld_coefficient_mJ_per_K2_per_mol_of_atoms": 1.02, "density_g_per_cm3": 4.89, "volume_Å3_per_atom": 24.08, "magnetic_order": "none", "formation_energy_with_spin_orbit_eV_per_atom": -1.235, "band_gap_with_spin_orbit_eV": 0.0, "states_at_fermi_level_with_spin_orbit_per_eV_per_atom": 0.43, "dimensions_of_bonding": 3, "is_polar": false, "nearest_neighbours_Å": {"Ca–N": 2.45, "La–N": 2.51, "La–Sb": 3.47}, "neighbours": {"Ca": "2 N at 2.45 Å (180° apart), 4 Ca at 3.47 Å, 4 La at 3.51 Å and 4 Sb at 3.51 Å", "La": "2 N at 2.51 Å (180° apart), 4 Sb at 3.47 Å and 8 Ca at 3.51 Å", "Sb": "4 La at 3.47 Å and 8 Ca at 3.51 Å [cuboctahedron]", "N": "4 Ca at 2.45 Å and 2 La at 2.51 Å [NCa₄La₂ octahedron]"}, "lowest_mixture_of_other_formulas": [{"formula": "Ca3SbN", "space_group": "Pm-3m", "share_of_atoms": 0.5, "formation_energy_eV_per_atom": -1.299, "structure_is_from": "the Materials Project"}, {"formula": "Ca2La2Sb2N", "space_group": "I4/mmm", "share_of_atoms": 0.35, "formation_energy_eV_per_atom": -1.391, "structure_is_from": "Alexandria"}, {"formula": "La4N3", "space_group": "R-3m", "share_of_atoms": 0.117, "formation_energy_eV_per_atom": -1.336, "structure_is_from": "OQMD"}, {"formula": "La", "share_of_atoms": 0.033}], "energy_above_that_mixture_meV_per_atom": 58}, "structure": {"cell": {"a": 4.901, "c": 5.013}, "sites": [["Ca", "2e", 0, 0.5, 0.5], ["La", "1a", 0, 0, 0], ["Sb", "1c", 0.5, 0.5, 0], ["N", "1b", 0, 0, 0.5]], "relaxed_in": "r²SCAN", "before_relaxation": {"source": "a calculated one from the Alexandria database", "space_group": "P4/mmm", "cell": {"a": 4.924, "c": 5.019}, "sites": [["Ca", "2e", 0, 0.5, 0.5], ["La", "1a", 0, 0, 0], ["Sb", "1c", 0.5, 0.5, 0], ["N", "1b", 0, 0, 0.5]]}}, "notes_on_the_results": {"notes": ["No moments survive from a start with parallel spins."]}, "run_times": {"relaxation_and_ground_state": ["The learned potential PET-MAD, first guess at the structure, which DFT may not use (5 atoms): 11 s on 4 vCPUs (Intel Xeon).", "r²SCAN single point, 4 runs (5 atoms): from 7 s (250 k-points, light settings) to 12 s (5×5×5 k-mesh, spin-polarised) on 4 vCPUs (AMD EPYC), summing to 38 s.", "r²SCAN relaxation (5 atoms, 320 k-points, 4 steps): 12 s on 4 vCPUs (AMD EPYC).", "r²SCAN single point with band energies (5 atoms, 360 k-points, bands at 186 k-points): 16 s on 4 vCPUs (AMD EPYC).", "r²SCAN single point with density of states (5 atoms, 216 k-points, 1,728-point k-mesh for the density of states): 17 s on 4 vCPUs (AMD EPYC).", "r²SCAN+SOC single point with density of states (5 atoms, 216 k-points, 1,728-point k-mesh for the density of states): 19 s on 16 vCPUs (AMD EPYC).", "Together these used 11 vCPU-minutes."]}}